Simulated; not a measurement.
{"property": "adsorption energy", "adsorbate": "PH3", "adsorbate_name": "phosphine", "adsorbate_formula": "H3P", "surface": "bare amorphous InGaZnO₄", "series": ["Adsorption of the hydrides of Si, P, S and Cl on bare amorphous InGaZnO₄, changing the element", "Adsorption of the hydrides of group 15 on bare amorphous InGaZnO₄, changing the element"], "definition": "The energy of the slab with one adsorbate, less those of the relaxed clean slab and the free adsorbate, so that a negative one means binding. It has no zero-point, thermal or spin–orbit term.", "method": "Plane-wave PAW DFT, with a dipole correction and Gaussian smearing of 0.01 eV, extrapolated to none. r²SCAN+rVV10 relaxed the slabs at a cutoff of 570 eV with the Γ point. rev-vdW-DF2, RPBE-D3, HSE06-D3 and ωB97M-V are self-consistent single points on those structures, at 510 eV (570 for ωB97M-V). D3 is the dftd3 library's, with zero damping for RPBE and Becke–Johnson damping for HSE06. The free adsorbate is in a box, at Γ. The DFT code's cutoffs are the middle of a smooth edge, and its single points have its search for lower electronic states. The slab's runs have no spin, and that with the adsorbate was tested for a magnetic state.", "slab": "The slab was cut from a glass that the learned potential PET-MAD-S 1.6 quenched from the melt, and that r²SCAN+rVV10 relaxed to zero stress. Its lower part is held, and carries three split water molecules. That potential placed the water, and annealed the slab, and r²SCAN+rVV10 then chose among several forms. Its cell has 51 O, 12 Zn, 12 In, 12 Ga and 6 H, and one adsorbate on one side, which is 0.86 per nm².", "search": "The learned potential PET-MAD with D3 proposed poses from 80 starts and 48 further moves. DFT took a few steps in 10 trials, and went on to relax 4. The search was for the whole molecule, and didn't look for its reactions, whose products may lie much lower. Starts were put in contact, so a barrier may lie between the gas and a structure here.", "known_errors": "Against 25 measured energies of small molecules on bare MgO, TiO₂ and ZnO, r²SCAN+rVV10 passed our check. It missed them by 0.12 eV on average (20% of their mean), always binding too strongly, and changes between like cases by 0.08 eV (23%). The other methods' errors in the energies were 9% in rev-vdW-DF2, 17% in RPBE-D3, 24% in HSE06-D3 and 19% in ωB97M-V. None of those adsorbates had P, so this case counts as unchecked. In 76 adsorptions of molecules on silicon and, less often, its oxide and nitride, mostly weak ones, the mean differences from our values corrected to CCSD(T) were 8% (0.05 eV) for r²SCAN+rVV10, 10% for rev-vdW-DF2, 12% for ωB97M-V, 15% for RPBE-D3 and 17% for HSE06-D3. In 70 random cases, two searches that were at least as thorough as this one differed by over 0.05 eV in five (by up to 1.2 eV, or about 50%), and in a sixth only one of them found a minimum with the molecule whole. So a lower structure is missed in a few per cent or more. In 25 cases, 1.3 to 2 times the area moved the energy by 0.02 eV on average (1%), and 0.19 at most. In 27 cases on nine crystalline faces, a slab half as thick again moved it by 0.01 eV on average (1%) and 0.08 at most, but on rutile TiO₂(110) the thickness moved it by up to 0.3 eV (12%). ", "notes": ["This is one patch of 1.2 nm² of one glass, whose sites differ from each other and from other patches'."], "adsorption_energy_eV": {"r²SCAN+rVV10": -1.18, "rev-vdW-DF2": -1.02, "RPBE-D3": -1.04, "HSE06-D3": -1.18, "ωB97M-V": -1.1}, "agreement": "The 5 functionals agree on the sign. They span 0.16 eV, or 14% of r²SCAN+rVV10's value.", "log10_of_the_desorption_rate_per_s": {"about": "Only an estimate, which takes the binding energy for the barrier. Its prefactor of 1e15 per second is assumed, and could be off by two or three powers of ten. Each 0.1 eV of error in the energy is about another, and r²SCAN+rVV10 mostly binds too strongly, so the true rate is probably higher, and may lie outside the range. A reaction may come first.", "150 °C": {"r²SCAN+rVV10": 1, "range_over_the_functionals": [1, 3]}, "300 °C": {"r²SCAN+rVV10": 5, "range_over_the_functionals": [5, 6]}}, "in_r²SCAN+rVV10": {"geometry": {"about": "A bond here is a distance within 0.4 Å of the sum of two covalent radii, or 0.3 Å with H.", "binding": "Its P is bonded to 1 Zn of the surface.", "bonds_to_the_surface": {"adsorbate P (which had bonds to 3 H) to surface Zn (which had bonds to 3 O)": {"ang": [2.38], "bond_index_ICOBI": [0.33]}}, "height_of_its_lowest_P_over_the_outermost_O_ang": 0.69, "its_most_changed_bonds_free_and_adsorbed_ang": {"P–H": [[1.419, 1.402], [1.419, 1.405], [1.419, 1.411]]}, "angles_free_and_adsorbed_deg": {"at its bonded P": [[92.8, 92.8, 92.8], [100.1, 100.3, 100.6]]}, "largest_move_in_the_slab_but_for_H_ang": {"Zn": 0.37}, "shortest_distance_to_its_periodic_images_ang": 8.68}, "parts_of_the_energy_eV": {"straining_the_slab": 0.3, "straining_the_adsorbate": 0.1, "joining_the_two_in_those_shapes": -1.58}, "rVV10's_term_within_the_whole_eV": -0.15, "bader_charges_e": {"net_on_the_adsorbate's_atoms": 0.21, "at_its_closest_bonds_before_and_after": {"adsorbate P (which had bonds to 3 H)": [1.52, 1.67], "surface Zn (which had bonds to 3 O)": [1.28, 1.21]}}, "dipole_of_the_free_adsorbate_debye": 0.64, "shift_of_the_vacuum_level_on_adsorption_eV": -0.91, "vibrations": {"about": "Harmonic and unscaled. The slab is fixed but for atoms bonded to the adsorbate (unless 6.5 or more times as heavy as their partner), so some modes are partly the slab's. The zero-point change is with all of it fixed. The adsorbed list has only modes with over 12% of their kinetic energy on the adsorbate. Modes against the surface are rough, and those under 100 cm⁻¹ aren't listed.", "free_per_cm": [2404, 2403, 2392, 1132, 1132, 1000], "adsorbed_per_cm": [2509, 2483, 2443, 1111, 1086, 968, 409, 375, 256, 217, 199, 191, 131], "change_of_zero_point_energy_on_adsorption_eV": 0.09}, "other_relaxed_structures": [{"binding": "Its P is near enough to the surface's Zn for a long or partial bond.", "closest_bonds": ["adsorbate P (which had bonds to 3 H) to surface Zn (which had bonds to 3 O), 2.84 Å"], "energy_from_the_same_zero_eV": -0.58}], "structure": {"about": "In Å, from the slab's nearest atom, with z along the outward normal.", "cell_ang": [[10.829, 0.0, 0.0], [0.318, 10.751, 0.0], [0.0, 0.0, 28.0]], "adsorbate": ["P 0.00 -0.69 2.28", "H 0.71 0.15 3.17", "H -1.25 -0.73 2.92", "H 0.52 -1.94 2.65"], "nearest_atoms_of_the_slab": ["Zn 0.00 0.00 0.00", "O -1.83 -2.87 1.22", "O 1.10 -4.00 0.72", "Zn 2.28 -2.81 -0.03", "Ga -0.75 -4.04 0.31", "O -1.85 -0.22 -0.61", "O 1.31 -1.26 -0.93", "Ga -2.29 -1.95 -0.30", "O 0.32 1.83 -0.41", "O 2.28 3.74 1.59"]}}, "orbital_levels_from_the_vacuum_eV": {"about": "A thin slab's edges differ from a thick crystal's, and may be those of either face. An empty level within 1.2 eV of the vacuum is left out.", "r²SCAN+rVV10": {"clean_slab_over_the_whole_zone": {"highest_filled": -7.22, "lowest_empty": -5.28}, "free_adsorbate": {"highest_filled": -6.95}, "with_the_adsorbate_on_the_mesh": {"highest_filled": -6.43, "lowest_empty": -4.35, "shares_of_those_on_the_adsorbate": [0.0, 0.01]}}, "HSE06": {"clean_slab_over_the_whole_zone": {"highest_filled": -8.01, "lowest_empty": -4.99}, "free_adsorbate": {"highest_filled": -7.51}, "with_the_adsorbate_on_the_mesh": {"highest_filled": -7.24, "lowest_empty": -4.06, "shares_of_those_on_the_adsorbate": [0.0, 0.01]}}}, "runs_below": "They are those on the slab with its adsorbate, and any that ran out of memory. The references' had like inputs, and are left out with their warnings. The first steps were stopped after six on purpose, which the DFT code can call a failure.", "run_times": ["search for poses with the learned potential PET-MAD-S 1.6.0 and D3 (97 atoms): 1,132 s on 16 vCPUs (AMD EPYC).", "r²SCAN+rVV10 first steps from several poses in the DFT code, 3 runs (97 atoms): 159 to 313 s each on 8 vCPUs (AMD EPYC).", "r²SCAN+rVV10 relaxation, 4 runs (97 atoms): 67 to 204 s each on 8 vCPUs (AMD EPYC).", "r²SCAN+rVV10 forces at displaced structures, for vibrations, in the DFT code (97 atoms): 747 s on 8 vCPUs (AMD EPYC).", "r²SCAN+rVV10 single point, 2 runs (97 atoms): 108 to 208 s each on 8 vCPUs (AMD EPYC).", "rev-vdW-DF2 and RPBE single points (97 atoms): 41 s on 8 vCPUs (AMD EPYC).", "HSE06 single point (97 atoms): 14 s on one H200.", "ωB97M-V single point (97 atoms): 21 s on one H200."]}